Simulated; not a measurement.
{"formula": "LiLa2AgO2Se2", "space_group": "P-4m2", "property": "effective masses", "method": {"name": "r²SCAN without spin–orbit coupling or phonons, as the bare bands' conductivity masses, averaged over each edge's carriers at 300 K", "program": "The DFT code and BoltzTraP2 26.3.1", "known_error": "In our tests against HSE06 with spin–orbit coupling, r²SCAN's mean masses were 8% off for the electrons of 12 semiconductors and 13% off for the holes of nine, which were mostly too light."}, "notes": ["A carrier's mass is the harmonic mean over directions.", "The distance to the next band is the least at one k-point, among the states within 0.1 eV of the edge.", "The remaining notes are on the crystal's structure and ground state.", "r²SCAN puts Cu's and Ag's filled d levels too high, so such a compound's gap is typically 0.6 to 1.1 eV too narrow, and can close."], "values": {"electron_mass_mₑ": 0.37, "electron_masses_by_direction_mₑ": {"in the ab plane": 0.34, "along c": 0.44}, "electron_density_of_states_mass_mₑ": 0.35, "effective_density_of_conduction_states_at_300_K_per_cm3": 5.2e+18, "conduction_bottom_at": "Γ", "distance_to_the_next_conduction_band_eV": 0.41, "hole_mass_mₑ": 0.77, "hole_masses_by_direction_mₑ": {"in the ab plane": 0.58, "along c": 2.0}, "hole_density_of_states_mass_mₑ": 1.8, "effective_density_of_valence_states_at_300_K_per_cm3": 6e+19, "valence_top_at": "Γ", "distance_to_the_next_valence_band_eV": 0.0}, "structure": {"cell": {"a": 4.12, "c": 9.234}, "sites": [["Li", "1a", 0, 0, 0], ["Ag", "1b", 0.5, 0.5, 0], ["La", "2g", 0, 0.5, 0.3692], ["O", "1c", 0.5, 0.5, 0.5], ["O", "1d", 0, 0, 0.5], ["Se", "2g", 0, 0.5, 0.8162]], "relaxed_in": "r²SCAN", "starting_structure": "a calculated one from the Open Quantum Materials Database"}, "ground_state": {"method": "r²SCAN", "program": "dft", "energy_above_hull_meV_per_atom": 2, "magnetic_order": "none"}, "notes_on_the_results": {"notes": ["Two bands meet at the valence top, to within 5 meV."]}, "run_times": {"this_property": ["r²SCAN single point with band energies, 5 runs (8 atoms, 64 k-points): from 5 s (bands at 1 k-point) to 16 s (bands at 42 k-points) on 4 vCPUs, summing to 58 s.", "r²SCAN single point with band energies, 2 runs (8 atoms, 64 k-points, bands at 320 k-points): 8 to 13 s each on 16 vCPUs.", "BoltzTraP2, band interpolation and Boltzmann transport (8 atoms, 5 bands, 478 irreducible k-points): 12 s on 4 vCPUs (AMD EPYC).", "Together these used 10 vCPU-minutes."]}}